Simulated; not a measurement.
{"formula": "Ca3B2N4", "space_group": "Pnnm", "property": "point defect", "of": {"defect": "Li on Ca's site", "site": ["Ca", "4g", 0.2471, 0.2416, 0]}, "method": {"name": "DD-RSH-CAM supercell at one k-point, with the atoms held where r²SCAN left them after a search in PBEsol, and corrected for its size", "program": "VASP 6.6.1, with our DFT code for the band gap and the permittivities, and pydefect 0.10.1 for the correction", "known_error": "Four deep acceptors' levels were 0.4 to 1.2 eV deeper than measured."}, "notes": ["Only the nearest neighbours are listed, so longer bonds may be left out.", "The remaining notes are on the crystal's structure and ground state.", "The gap in r²SCAN is typically 20 to 30% too narrow, by our tests."], "caution": "Some of these results are doubtful; see the notes after them.", "structure": {"cell": {"a": 7.354, "b": 10.429, "c": 10.191}, "sites": [["Ca", "2a", 0, 0, 0], ["Ca", "2b", 0, 0, 0.5], ["Ca", "2c", 0, 0.5, 0], ["Ca", "4g", 0.2471, 0.2416, 0], ["Ca", "8h", 0.0096, 0.7394, 0.2536], ["B", "4g", 0.259, 0.7399, 0], ["B", "8h", 0.238, 0.0043, 0.2553], ["N", "4g", 0.0773, 0.7457, 0], ["N", "4g", 0.4392, 0.728, 0], ["N", "8h", 0.2067, 0.1031, 0.1762], ["N", "8h", 0.2337, 0.4082, 0.1602]], "relaxed_in": "r²SCAN", "starting_structure": "a calculated one from the Alexandria database"}, "values": {"host_band_gap_eV": 4.49, "stable_charges": [0, -1], "further_charges_may_be_stable": true, "transition_levels": [{"charges": "0/-1", "above_valence_band_eV": 0.77, "below_conduction_band_eV": 3.73}]}, "ground_state": {"method": "r²SCAN", "program": "our DFT code", "energy_above_hull_meV_per_atom": 0, "magnetic_order": "none"}, "notes_on_the_results": {"notes": ["Charges from +1 to −1 were calculated, in a supercell of 108 atoms whose images lie 12.6 Å apart. There, at one mean-value k-point, away from Γ, VASP relaxed nine defect structures with PBEsol, and then, with r²SCAN, the best at each charge that the defect held. A relaxation stops, often at its first step in the second functional, once it is predicted to gain under 4 meV more in the first or 8 meV in the second, and that gain is counted. One that runs out of steps may have up to 50 meV left. The size correction (after Kumagai and Oba) uses a static permittivity of 13.5 to 14.4 by axis. Of three sites it is on the one that is lowest at a charge of −1, by 0.41 and 0.46 eV in PBEsol. Its other charges were started only there, and on another site its levels may differ. Of the five sites that Ca has, only three were calculated.", "VASP then ran DD-RSH-CAM on two of the defect's structures and on the perfect cell, with the atoms held. Those are the states that were stable in r²SCAN or might become so, and the hybrid hasn't tested any other charge. The valence-band top is the perfect cell's highest level, moved by r²SCAN's step from its k-point to the true top, and the gap of 4.5 eV is DD-RSH-CAM's by our DFT code. DD-RSH-CAM's share of exact exchange falls from 100% at short range to 25% at long range, which is the inverse of the crystal's electronic permittivity, and is half way between at 0.4 Å.", "As the Fermi level rises through the gap, the defect's charge goes from 0 to −1. (0/−1) lies 0.77 eV above the valence-band top and 3.73 eV below the conduction-band bottom. No positive state was found to be stable in the gap (but no starting structure put a second hole into the first one's distortion).", "Counting from the valence-band top, the study from r²SCAN's energies, in HSE06's gap of 3.6 eV, has (0/−1) at 0.49 eV. That puts (0/−1) 3.08 eV below HSE06's conduction-band bottom. That study's energy at a charge of 0 isn't plain r²SCAN's, whose self-interaction tends to spread a carrier. The trapped hole's energy is taken from its orbital, as calculated in the same structure without that carrier.", "At a charge of −1, it has 6 N at 2.29 to 2.34 Å, where Ca had 6 N at 2.32 to 2.39 Å. At a charge of 0, with one unpaired electron and 77% of the atoms' spin on two N, it has 6 N at 2.27 to 2.32 Å, where Ca had 6 N at 2.32 to 2.39 Å.", "With self-interaction taken out, the study in r²SCAN traps a hole 0.49 eV from the valence-band top, at a charge of 0. Methods can differ by half an eV or more on such a carrier, even on one structure.", "Another form of this crystal is 3 meV per atom lower, so this one may be unstable to a distortion that this supercell can't hold."]}, "run_times": {"this_property": ["Our DFT code, r²SCAN DFPT permittivity and Born charges with their ground state (54 atoms, 24 k-points, further k-points of its own for the field's response): 72 s on 16 vCPUs (Intel Xeon).", "Our DFT code, RPA@r²SCAN dielectric matrix at one q-point with its ground state (54 atoms, 2 k-points, 3,260 empty bands, 100 eV screening cutoff): 7.8 min on 16 vCPUs (Intel Xeon).", "Our DFT code, DD-RSH-CAM single point (54 atoms, 3×3×3 k-mesh): 14 min on 32 vCPUs (Intel Xeon).", "Our DFT code, r²SCAN single point (54 atoms, 3×3×3 k-mesh): 15 s on 16 vCPUs (AMD EPYC).", "Our DFT code, HSE06 single point (54 atoms, 3×3×3 k-mesh): 4.8 min on 32 vCPUs (AMD EPYC).", "Our DFT code, r²SCAN single point with band energies (54 atoms, 36 k-points, bands at 4 k-points): 28 s on 16 vCPUs (AMD EPYC).", "Our DFT code, r²SCAN DFPT Γ-point phonons, permittivity and Born charges with their ground state (54 atoms, 24 k-points, further k-points of its own for the field's response): 4.8 min on 16 vCPUs (AMD EPYC).", "pydefect, finite-size charge corrections, 16 runs: 2 to 4 s each on 4 vCPUs (AMD EPYC), summing to 44 s.", "Its runs, timed or not, include those on the perfect crystal, and the semilocal search for the defect's structures."]}}